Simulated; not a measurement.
{"material": "amorphous SiO₂/largely crystalline HfO₂ with an oxide layer of 50% Al and 50% Tc", "family": "dipole layers between amorphous silica and largely crystalline hafnia", "design": {"dopant": "Tc", "codopant": "Al", "share": 50}, "added_cations_1e14_per_cm2": {"Al": 3.63, "Tc": 3.63}, "method": "Learned potentials made this structure. NEP89 quenched the two films, and PET-MAD relaxed them, and then, with every mass set to 25 u, melted the middle of the stack at 5000 K, held it at 3200 K for 4.5 ps, cooled it to 1400 K in 9 ps and then to 100 K, and relaxed it. r²SCAN at 500 eV (PAW, Γ point, dipole correction) then relaxed it for up to 12 steps, towards 0.12 eV/Å. Atoms tagged 0 stayed where the potentials put them, and those tagged 2 moved as one body. The undoped stacks' and crystalline oxides' values were calculated beforehand in the DFT code, with the same PAW files. A threshold shift is the vacuum step of a blank, which is the same stack with a layer of HfO₂, less this stack's. In trials with Tc alone, no chain of bonds joined the silica to the hafnia in 8 of 11 cells. The shift of such a cell is that of two separate faces with the oxide between them, and not of a bonded gate stack.", "check_against_measurements": "This method missed its check: for six elements, differences between mean shifts were 0.32 V off, where 0.25 was allowed and predicting no change gives 0.44. That supports a large change's direction, and not its size. The other quantities are unchecked. Measured with Al alone, in other stacks: +40 mV for each 10¹⁴/cm² (Suarez-Segovia et al., IEEE Electron Device Letters), and +0.12 V for 0.56 nm of its oxide (Zheng et al., IEEE Transactions on Electron Devices, 2022). No measured shift was compared for Tc.", "limits": "There is no silicon channel, gate metal or fixed charge, and the layer was put at the interface by hand. The potentials have no explicit long-range electrostatics. PET-MAD's energies favour large dipoles more than r²SCAN's do, so it probably exaggerates differences between layers. The slab's free faces can set its gap. The melt's height is fixed by an assumed volume for each oxide, which the added thickness mostly repeats.", "note": "This is one small glass. Its step scatters from glass to glass by 0.6 to 1.2 V, depending on the layer, so only the mean of many is a prediction. A state's shares are as the DFT code divides it among the atoms, and another division would give other shares.", "zero_of_the_shifts": "The blank only adds HfO₂ to HfO₂, which should shift nothing, yet its vacuum step lies 0.26 ± 0.05 V from that of the stack with no layer, for an unknown cause. So the zero of these shifts is unsure by about that much, and those from the blank were mostly more negative than the measured ones.", "r2SCAN": {"vacuum_step_hafnia_less_silica_eV": 0.678, "slab_gap_eV": 0.846, "highest_filled_state_shares": {"O": 0.94, "Si": 0.0, "Hf": 0.05, "Tc": 0.01, "Al": 0.0}, "lowest_empty_state_shares": {"O": 0.48, "Si": 0.0, "Hf": 0.02, "Tc": 0.49, "Al": 0.0}, "threshold_shift_V": -2.066, "largest_force_left_eV_per_angstrom": 0.484, "dopants": {"Al": {"effective_coordination_number": 4.12, "oxygen_bond_angstrom": 1.766, "share_of_its_oxygens_on_Si": 0.27, "share_of_its_oxygens_on_Hf": 0.6}, "Tc": {"effective_coordination_number": 4.14, "oxygen_bond_angstrom": 1.761, "share_of_its_oxygens_on_Si": 0.05, "share_of_its_oxygens_on_Hf": 0.6}}, "Si_O_Si_bridges": 45, "oxygens_on_one_Si": 5, "O_O_bonds": 0}, "structure_from_the_learned_potentials": {"cell_angstrom": [10.5, 10.5, 30.0], "elements": "O O O Si O O Si Si O O O O O O Si O O Si Si O O O Si O O Si Si Si Si O O O Si Si O O O O O O O O O Si O Si O O O O O O Si Si Si O Si O Si O Si O O Si O Si Si O O O O O O O Hf O O O Hf O O O Hf O O O O Hf Hf Hf O Hf Hf Hf O Hf Hf O Hf O Hf Hf O O O Hf Hf O O O O O Hf O O O Hf O O O Hf Hf O Hf O Hf Hf O O O O O O O O O Hf O O O O O O O O Tc O Al Tc O Al O O O O O O O O O O O O O Tc O Al O O Tc O Al", "tags": "0010101110110011100001100000111101010111100011001100110001111111000011002121222112111212221121211121112122122111121222122221211111122211222212121111111111111111111111111111", "positions_angstrom": [[1.993, 1.491, 8.651], [4.124, 2.274, 7.254], [2.356, 8.646, 12.693], [9.264, 4.665, 5.73], [8.351, 10.427, 12.245], [5.684, 2.677, 5.223], [4.65, 9.99, 9.306], [3.731, 3.856, 11.045], [7.933, 0.999, 9.911], [8.797, 4.752, 7.285], [6.647, 6.515, 10.896], [0.918, 6.428, 10.024], [2.145, 7.383, 7.715], [10.11, 0.345, 8.407], [5.839, 5.379, 9.949], [10.497, 8.874, 11.961], [3.412, 3.57, 9.485], [0.971, 0.713, 7.644], [4.201, 2.12, 5.649], [4.209, 0.537, 5.286], [8.827, 8.846, 5.74], [3.774, 2.48, 11.87], [8.66, 10.364, 9.024], [0.707, 1.694, 6.361], [6.186, 9.282, 5.719], [2.077, 8.446, 6.482], [9.853, 7.606, 6.05], [4.667, 9.713, 6.107], [4.817, 1.276, 11.573], [4.677, 7.926, 11.88], [8.621, 5.14, 11.619], [6.606, 4.726, 8.728], [0.854, 7.152, 8.679], [9.265, 3.824, 11.064], [7.365, 2.613, 7.354], [5.278, 4.349, 11.024], [4.688, 10.034, 7.696], [3.361, 9.326, 10.141], [0.83, 6.462, 12.596], [8.869, 9.081, 10.014], [4.231, 10.488, 12.352], [10.065, 7.369, 7.676], [2.804, 2.816, 5.076], [7.881, 3.848, 8.271], [4.829, 0.957, 9.951], [7.86, 1.272, 11.527], [1.689, 9.894, 7.086], [1.978, 3.761, 7.353], [0.374, 4.113, 11.068], [4.78, 6.547, 9.485], [3.549, 8.567, 5.806], [7.71, 10.076, 7.743], [3.567, 9.121, 11.808], [1.198, 5.441, 11.436], [2.926, 2.761, 8.222], [8.186, 3.61, 5.057], [1.425, 3.113, 5.967], [5.885, 8.998, 9.771], [8.918, 9.01, 11.695], [8.134, 7.852, 12.433], [5.47, 7.638, 10.527], [8.843, 2.497, 11.877], [6.338, 1.617, 11.972], [0.88, 8.054, 13.049], [9.304, 6.249, 5.313], [7.235, 2.443, 5.731], [7.643, 9.903, 6.132], [7.726, 0.898, 5.441], [8.821, 3.52, 9.516], [2.757, 5.059, 11.472], [0.268, 4.088, 5.397], [0.856, 7.983, 5.498], [8.267, 4.872, 24.89], [1.511, 4.862, 21.323], [1.723, 3.119, 24.514], [10.346, 10.277, 16.357], [8.264, 1.372, 24.886], [0.251, 10.12, 23.129], [9.638, 8.369, 23.416], [9.296, 10.067, 19.271], [0.457, 8.254, 14.539], [0.249, 3.121, 23.127], [4.952, 5.154, 17.93], [10.133, 1.94, 17.546], [9.25, 4.922, 21.329], [2.974, 10.127, 22.931], [4.145, 8.213, 21.297], [1.723, 10.12, 24.517], [1.724, 6.618, 24.51], [6.974, 6.619, 24.518], [1.718, 1.27, 21.062], [2.73, 3.222, 20.83], [4.389, 8.372, 23.413], [8.091, 10.148, 20.84], [3.018, 8.372, 24.883], [1.884, 6.122, 17.522], [0.088, 4.809, 19.841], [9.289, 8.359, 21.249], [6.97, 3.119, 24.515], [8.814, 6.733, 19.161], [7.76, 3.31, 20.803], [0.188, 1.24, 19.525], [0.574, 1.371, 24.943], [8.89, 3.596, 19.151], [3.018, 4.869, 24.881], [9.637, 1.37, 23.415], [2.713, 10.047, 20.836], [5.826, 8.373, 24.943], [5.499, 3.119, 23.125], [0.804, 7.893, 17.478], [5.561, 3.795, 16.656], [1.579, 8.383, 21.018], [0.168, 8.422, 19.506], [2.976, 6.621, 22.927], [3.662, 2.331, 19.008], [5.502, 6.621, 23.128], [4.385, 1.369, 23.415], [0.576, 4.872, 24.94], [5.858, 0.964, 18.101], [8.225, 10.12, 22.932], [6.972, 10.12, 24.515], [9.635, 4.87, 23.416], [8.268, 8.37, 24.888], [7.676, 6.669, 20.853], [0.576, 8.367, 24.941], [2.798, 6.429, 20.811], [7.115, 4.575, 15.737], [5.786, 6.619, 19.542], [6.802, 4.944, 21.166], [3.517, 7.71, 18.941], [3.889, 4.717, 14.146], [8.224, 6.62, 22.932], [0.252, 6.619, 23.121], [5.825, 4.87, 24.94], [6.724, 8.62, 20.604], [1.352, 10.106, 19.209], [4.388, 4.87, 23.411], [5.823, 1.369, 24.941], [2.97, 3.115, 22.928], [3.016, 1.371, 24.891], [4.038, 4.833, 21.368], [8.221, 3.123, 22.931], [0.459, 4.707, 17.782], [5.504, 10.121, 23.122], [8.777, 5.186, 16.72], [5.227, 1.676, 19.468], [1.079, 6.552, 19.52], [7.643, 6.202, 12.548], [2.384, 4.35, 14.842], [3.732, 6.071, 16.764], [10.315, 8.498, 16.131], [7.081, 5.441, 13.974], [4.28, 1.609, 21.262], [5.849, 8.846, 18.003], [6.562, 6.122, 17.101], [9.378, 1.391, 21.175], [6.83, 1.297, 20.626], [4.454, 10.156, 19.702], [1.033, 3.067, 19.636], [7.854, 0.385, 15.635], [1.413, 3.663, 13.623], [9.977, 1.502, 14.355], [1.477, 5.754, 15.484], [2.582, 3.238, 16.102], [9.328, 1.142, 15.853], [8.729, 8.024, 16.519], [9.516, 3.682, 17.399], [8.45, 2.911, 16.096], [5.981, 3.308, 19.428], [5.102, 8.343, 19.405], [3.125, 5.113, 19.069], [8.218, 6.701, 17.441]]}, "structure_after_r2SCAN": {"cell_angstrom": [10.5, 10.5, 30.0], "elements": "O O O Si O O Si Si O O O O O O Si O O Si Si O O O Si O O Si Si Si Si O O O Si Si O O O O O O O O O Si O Si O O O O O O Si Si Si O Si O Si O Si O O Si O Si Si O O O O O O O Hf O O O Hf O O O Hf O O O O Hf Hf Hf O Hf Hf Hf O Hf Hf O Hf O Hf Hf O O O Hf Hf O O O O O Hf O O O Hf O O O Hf Hf O Hf O Hf Hf O O O O O O O O O Hf O O O O O O O O Tc O Al Tc O Al O O O O O O O O O O O O O Tc O Al O O Tc O Al", "tags": "0010101110110011100001100000111101010111100011001100110001111111000011002121222112111212221121211121112122122111121222122221211111122211222212121111111111111111111111111111", "positions_angstrom": [[1.993, 1.491, 8.651], [4.124, 2.274, 7.254], [2.472, 8.714, 12.676], [9.264, 4.665, 5.73], [8.335, 10.466, 12.217], [5.684, 2.677, 5.223], [4.704, 10.084, 9.3], [3.789, 3.989, 10.965], [7.932, 1.027, 9.884], [8.797, 4.752, 7.285], [6.756, 6.653, 10.858], [0.882, 6.481, 10.041], [2.145, 7.383, 7.715], [10.11, 0.345, 8.407], [5.931, 5.516, 9.918], [10.634, 9.16, 11.88], [3.484, 3.59, 9.435], [0.971, 0.713, 7.644], [4.201, 2.12, 5.649], [4.209, 0.537, 5.286], [8.827, 8.846, 5.74], [3.834, 2.634, 11.841], [8.659, 10.384, 9.015], [0.707, 1.694, 6.361], [6.186, 9.282, 5.719], [2.077, 8.446, 6.482], [9.853, 7.606, 6.05], [4.667, 9.713, 6.107], [4.851, 1.406, 11.536], [4.81, 8.06, 11.868], [8.596, 5.116, 11.524], [6.649, 4.788, 8.711], [0.854, 7.152, 8.679], [9.319, 3.83, 11.004], [7.365, 2.613, 7.354], [5.329, 4.493, 10.971], [4.688, 10.034, 7.696], [3.446, 9.396, 10.135], [0.81, 6.688, 12.53], [8.896, 9.114, 9.994], [4.283, 10.615, 12.316], [10.065, 7.369, 7.676], [2.804, 2.816, 5.076], [7.881, 3.848, 8.271], [4.846, 1.071, 9.912], [7.888, 1.321, 11.497], [1.689, 9.894, 7.086], [1.978, 3.761, 7.353], [0.403, 4.162, 10.999], [4.906, 6.701, 9.434], [3.549, 8.567, 5.806], [7.71, 10.076, 7.743], [3.664, 9.219, 11.797], [1.248, 5.37, 11.704], [2.926, 2.761, 8.222], [8.186, 3.61, 5.057], [1.425, 3.113, 5.967], [5.98, 9.149, 9.768], [9.041, 9.118, 11.655], [8.401, 7.89, 12.402], [5.578, 7.775, 10.5], [8.92, 2.503, 11.837], [6.377, 1.737, 11.923], [0.941, 8.259, 12.967], [9.304, 6.249, 5.313], [7.235, 2.443, 5.731], [7.643, 9.903, 6.132], [7.726, 0.898, 5.441], [8.844, 3.482, 9.477], [2.825, 5.22, 11.298], [0.268, 4.088, 5.397], [0.856, 7.983, 5.498], [8.552, 5.504, 24.749], [1.801, 5.505, 21.187], [2.008, 3.751, 24.373], [10.781, 10.813, 16.118], [8.55, 2.004, 24.745], [0.536, 10.752, 22.988], [9.923, 9.001, 23.274], [9.657, 10.718, 19.141], [0.514, 8.542, 14.446], [0.534, 3.753, 22.986], [5.255, 5.718, 17.85], [10.534, 2.519, 17.394], [9.541, 5.506, 21.196], [3.259, 10.759, 22.79], [4.43, 8.854, 21.14], [2.009, 10.752, 24.375], [2.009, 7.25, 24.369], [7.259, 7.251, 24.377], [1.993, 1.894, 20.945], [3.028, 3.856, 20.702], [4.675, 9.004, 23.272], [8.415, 10.767, 20.693], [3.303, 9.004, 24.741], [2.225, 6.725, 17.442], [0.374, 5.461, 19.716], [9.584, 8.98, 21.08], [7.255, 3.751, 24.374], [9.122, 7.2, 19.055], [8.069, 3.929, 20.674], [0.53, 1.877, 19.438], [0.86, 2.002, 24.801], [9.209, 4.178, 19.003], [3.303, 5.501, 24.74], [9.922, 2.002, 23.274], [3.064, 10.697, 20.7], [6.112, 9.005, 24.802], [5.785, 3.75, 22.984], [1.15, 8.488, 17.332], [5.778, 4.309, 16.602], [1.883, 9.041, 20.885], [0.526, 9.082, 19.365], [3.261, 7.253, 22.786], [3.947, 2.905, 18.866], [5.787, 7.253, 22.987], [4.67, 2.001, 23.274], [0.862, 5.504, 24.799], [6.144, 1.62, 17.903], [8.51, 10.752, 22.79], [7.258, 10.752, 24.374], [9.921, 5.502, 23.274], [8.553, 9.002, 24.747], [7.96, 7.3, 20.717], [0.862, 8.999, 24.8], [3.106, 7.073, 20.7], [7.393, 4.996, 15.717], [6.062, 7.258, 19.443], [7.104, 5.567, 21.01], [3.796, 8.299, 18.766], [4.042, 5.137, 13.917], [8.509, 7.252, 22.791], [0.537, 7.251, 22.98], [6.11, 5.502, 24.798], [7.042, 9.277, 20.365], [1.722, 10.75, 19.059], [4.674, 5.502, 23.27], [6.109, 2.001, 24.8], [3.256, 3.747, 22.786], [3.301, 2.003, 24.749], [4.336, 5.464, 21.218], [8.507, 3.755, 22.79], [0.802, 5.312, 17.632], [5.789, 10.753, 22.981], [9.122, 5.757, 16.531], [5.547, 2.315, 19.297], [1.404, 7.185, 19.39], [7.788, 6.299, 12.447], [2.53, 4.828, 14.577], [4.026, 6.556, 16.617], [10.566, 9.034, 16.041], [7.208, 5.652, 13.902], [4.549, 2.201, 21.113], [6.09, 9.379, 17.756], [6.893, 6.604, 17.035], [9.653, 2.034, 21.038], [7.108, 1.893, 20.444], [4.825, 10.76, 19.544], [1.337, 3.714, 19.513], [8.28, 0.951, 15.473], [1.446, 4.408, 13.221], [10.38, 2.25, 14.319], [1.83, 6.231, 15.326], [2.613, 3.551, 15.656], [9.74, 1.707, 15.768], [9.01, 8.665, 16.606], [9.844, 4.266, 17.276], [8.719, 3.424, 16.085], [6.276, 3.952, 19.294], [5.386, 8.96, 19.206], [3.422, 5.699, 18.952], [8.54, 7.216, 17.338]]}, "run_times": ["melt and quench of 2 cells with the learned potential PET-MAD, 64 runs (172 atoms): 3,551 to 6,414 s each on 4 vCPUs (AMD EPYC, Intel Xeon).", "r²SCAN relaxation, 128 runs (172 atoms): 168 to 1,793 s each on 16 vCPUs (AMD EPYC, Intel Xeon).", "HSE06 single point, 2 runs (172 atoms): 1,101 to 1,253 s each on 16 vCPUs (AMD EPYC, Intel Xeon)."]}